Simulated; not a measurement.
{"formula": "MgZn3S4", "space_group": "I-42m", "property": "point defect", "of": {"defect": "Zn vacancy", "site": ["Zn", "4d", 0, 0.5, 0.25]}, "method": {"name": "HSE06 supercell at one k-point, with the atoms held where r²SCAN left them after a search in PBEsol, and corrected for its size", "program": "VASP 6.6.1, with our DFT code for the band gap and the permittivities, and pydefect 0.10.1 for the correction", "known_error": "This sort of defect wasn't checked systematically, but donors' levels deeper than 0.1 eV were 0.3 eV from measured ones on average, and anion vacancies' 0.5 eV; it binds localised holes less deeply than our study in r²SCAN, by up to 2 eV in the widest gaps."}, "notes": ["At a charge of 0 or above, the vacancy's holes can bond the anions around it in many ways. So further starting structures brought those anions together, or moved one towards the empty site. The most promising new structures, if any, were also relaxed in r²SCAN, and count where it finds them clearly lower. A still lower one isn't ruled out.", "Only the nearest neighbours are listed, so longer bonds may be left out.", "The remaining notes are on the crystal's structure and ground state.", "The gap in r²SCAN is typically 20 to 30% too narrow, by our tests."], "caution": "Some of these results are doubtful; see the notes after them.", "structure": {"cell": {"a": 5.459, "c": 10.907}, "sites": [["Mg", "2a", 0, 0, 0], ["Zn", "2b", 0, 0, 0.5], ["Zn", "4d", 0, 0.5, 0.25], ["S", "8i", 0.2423, 0.2423, 0.3718]], "relaxed_in": "r²SCAN", "starting_structure": "a calculated one from the Alexandria database"}, "values": {"host_band_gap_eV": 3.62, "stable_charges": [2, 0, -2], "further_charges_may_be_stable": true, "transition_levels": [{"charges": "+2/0", "above_valence_band_eV": 0.72, "below_conduction_band_eV": 2.89}, {"charges": "0/-2", "above_valence_band_eV": 1.29, "below_conduction_band_eV": 2.33}]}, "ground_state": {"method": "r²SCAN", "program": "our DFT code", "energy_above_hull_meV_per_atom": 17, "magnetic_order": "none"}, "notes_on_the_results": {"notes": ["Charges from +4 to −2 were calculated, in a supercell of 48 atoms whose images lie 10.2 Å apart. There, at one mean-value k-point, away from Γ, VASP relaxed 47 defect structures with PBEsol, and then, with r²SCAN, the best at each charge that the defect held. A relaxation stops, often at its first step in the second functional, once it is predicted to gain under 4 meV more in the first or 8 meV in the second, and that gain is counted. One that runs out of steps may have up to 50 meV left. The size correction (after Kumagai and Oba) uses a static permittivity of 7.9 to 8.0 by axis. Of two sites it is on the one that is lowest at a charge of −2, by 0.05 eV in PBEsol. Its other charges were started only there, and on another site its levels may differ.", "VASP then ran HSE06 on seven of the defect's structures and on the perfect cell, with the atoms held. Those are the states that were stable in r²SCAN or might become so, and the hybrid hasn't tested any other charge. The valence-band top is the perfect cell's highest level, moved by r²SCAN's step from its k-point to the true top, and the gap of 3.6 eV is HSE06's by our DFT code.", "As the Fermi level rises through the gap, the defect's charge goes from +2 to 0, then −2. (+2/0) lies 0.72 eV above the valence-band top and 2.89 eV below the conduction-band bottom. It takes more than one electron at once (negative U), and there the charge +1 lies 0.61 eV higher. (0/−2) lies 1.29 eV above the valence-band top and 2.33 eV below the conduction-band bottom. It takes more than one electron at once, but there the charge −1 lies 0.06 eV higher, so near that a negative U isn't shown.", "Counting from the valence-band top, the study from r²SCAN's energies, in the same gap, has (+2/0) at 0.65 eV; (0/−1) unsettled at 0.73 eV; (−1/−2) at 1.63 eV. That study's energy at a charge of −1 isn't plain r²SCAN's, whose self-interaction tends to spread a carrier. The trapped hole's energy is taken from its orbital, as calculated in the same structure without that carrier.", "At a charge of −2, its 4 nearest S (at first 2.34 Å away) move by under 0.05 Å on average. At a charge of 0, its 4 nearest S (at first 2.34 Å away) move by up to 0.6 Å inwards, and two S have formed a bond of 2.12 Å. At a charge of +2, one S atom nearby moves 2.1 Å, into the empty site, and then has 2 S at 2.10 Å.", "With self-interaction taken out, the study in r²SCAN traps a hole 1.63 eV from the valence-band top, at a charge of −1. Methods can differ by half an eV or more on such a carrier, even on one structure.", "HSE06 often makes so wide a gap too narrow, by a few tenths of an eV or, in the widest, by over 2 eV, so levels may lie further from one edge or both than is given, and one just inside the true gap may be missed."]}, "run_times": {"this_property": ["Our DFT code, r²SCAN single point (8 atoms, 75 k-points): 7 s on 4 vCPUs (AMD EPYC).", "Our DFT code, HSE06 single point (8 atoms, 75 k-points): 20 s on 16 vCPUs (AMD EPYC).", "Our DFT code, r²SCAN single point with band energies (8 atoms, 147 k-points, bands at 4 k-points): 10 s on 4 vCPUs (AMD EPYC).", "Our DFT code, r²SCAN DFPT Γ-point phonons, permittivity and Born charges with their ground state (8 atoms, 5×5×5 k-mesh, further k-points of its own for the field's response): 21 s on 16 vCPUs (AMD EPYC).", "pydefect, finite-size charge corrections, 56 runs: 2 to 5 s each on 4 vCPUs, summing to 2.1 min.", "Its runs, timed or not, include those on the perfect crystal, and the semilocal search for the defect's structures."]}}